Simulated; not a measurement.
{"formula": "Na4U3MoN8", "space_group": "R-3m", "property": "relaxed structure and formation energy", "method": {"name": "r²SCAN", "program": "dft", "known_error": "On compounds of Pa to Cm in our tests, with or without rVV10, it missed over 50 measured formation enthalpies by 0.07 to 0.08 eV per atom and 147 volumes by 2.2% on average. Its competing phases and elements may have used any of our builds. Put on one zero, their energies agreed within 0.13 meV per atom in nine of ten, but about one magnetic run in fifty ended in another state."}, "notes": ["A learned potential took the relaxation's first steps, and DFT finished it. No distortion of lower symmetry was looked for, except any that an order of spins or orbitals brings, so the crystal may be unstable against one.", "The values with spin–orbit coupling rest on a further run, with no atom moved and the spins started along c. All the others leave it out. With Pa to Cm we haven't tested the coupling's effect on the formation energy against measurement, and it can differ much between functionals and between programs.", "The hull is built from a list of measured and predicted phases of these elements, in the same method. Most of those were relaxed by a learned potential and then loosely by DFT, which in a few left the potential's cell as it was.", "In our tests the cohesive energies of 22 transition metals missed by 0.4 eV per atom on average, and a compound carries its elements' errors in proportion.", "In our tests the cohesive energies of Th to Cm missed by up to 1 eV per atom.", "A label such as Na1 counts that element's sites, in the structure's order.", "The formation energy is relative to bcc Na, α-U, bcc Mo and N₂ molecules.", "Our list of phases has no other structure of this formula, so none was compared.", "A partly filled 5f shell has several states in r²SCAN, and a calculation can end in one that is up to 0.1 eV per atom above the lowest, with another gap and another ranking of the magnetic orders. In our tests against measurement, r²SCAN bound U₂N₃ too strongly, by 0.12 to 0.15 eV per atom, though it had UN's formation energy right.", "The moments on uranium are the spins alone, without the orbital moment, which opposes the spin and is usually as large or larger. The real moments on uranium, and their order, may be quite different, or they may vanish.", "Uranium has no stable isotope, so this crystal is radioactive.", "Whether the band gap is direct is left open, since the calculated cell, of 64 atoms, is nearly 16 copies of a smaller one, whose bands it folds together. r²SCAN puts the filled 5f levels of uranium too high and the empty ones too low, so the real gap may be much wider than r²SCAN's.", "Its band edges weren't searched for again with spin–orbit coupling, so its gap with that may be too wide. Its two gaps alone don't show whether spin–orbit coupling has inverted the bands.", "With spin–orbit coupling a gap in r²SCAN is usually too narrow, unless the bands are inverted, so it needn't be nearer the real one than the gap without.", "r²SCAN can choose the wrong magnetic order, or give one to a crystal that really has none."], "caution": "Some of these results are doubtful; see the notes after them.", "structure": {"cell": {"a": 6.795, "c": 16.838}, "sites": [["Na", "3a", 0, 0, 0], ["Na", "9e", 0.5, 0, 0], ["U", "9d", 0.5, 0, 0.5], ["Mo", "3b", 0, 0, 0.5], ["N", "6c", 0, 0, 0.2301], ["N", "18h", 0.1636, 0.8364, 0.1045]], "relaxed_in": "r²SCAN", "before_relaxation": {"source": "a calculated one from the Alexandria database", "space_group": "R-3m", "cell": {"a": 6.793, "c": 17.06}, "sites": [["Na", "3a", 0, 0, 0], ["Na", "9e", 0.5, 0, 0], ["U", "9d", 0.5, 0, 0.5], ["Mo", "3b", 0, 0, 0.5], ["N", "6c", 0, 0, 0.2296], ["N", "18h", 0.1641, 0.8359, 0.1049]]}}, "values": {"formation_energy_eV_per_atom": -1.031, "energy_above_hull_meV_per_atom": 69, "cohesive_energy_eV_per_atom": 5.07, "band_gap_eV": 0.32, "density_g_per_cm3": 7.5, "volume_Å3_per_atom": 14.03, "magnetic_order": "antiferromagnetic", "kind_of_order_is_decided_in_this_method": false, "net_moment_μB_per_formula_unit": 0.0, "formation_energy_with_spin_orbit_eV_per_atom": -1.07, "band_gap_with_spin_orbit_eV": 0.19, "dimensions_of_bonding": 3, "is_polar": false, "nearest_neighbours_Å": {"U–N": 2.21, "Mo–N": 2.26, "Na–N": 2.61}, "neighbours": {"Na1": "6 N at 2.61 Å [NaN₆ octahedron, angles 79 to 101°]", "Na2": "6 N (2 at 2.62 and 4 at 2.65 Å) [NaN₆ octahedron, angles 80 to 100°]", "U": "6 N (4 at 2.21 and 2 at 2.23 Å), 4 U at 3.40 Å and 2 Mo at 3.40 Å [UN₆ octahedron, angles 80 to 100°]", "Mo": "6 N at 2.26 Å and 6 U at 3.40 Å [MoN₆ octahedron, angles 80 to 100°]", "N1": "3 U at 2.23 Å and 3 Na at 2.62 Å", "N2": "2 U at 2.21 Å, 1 Mo at 2.26 Å and 3 Na (1 at 2.61 and 2 at 2.65 Å)"}, "shortest_distances_of_other_pairs_Å": {"Na–Na": 3.4, "Na–U": 3.42, "Na–Mo": 3.42}, "lowest_mixture_of_other_formulas": [{"formula": "NaUN2", "space_group": "R-3m", "share_of_atoms": 0.607, "formation_energy_eV_per_atom": -1.274, "structure_is_from": "Alexandria"}, {"formula": "Na3MoN3", "space_group": "Cc", "share_of_atoms": 0.229, "formation_energy_eV_per_atom": -0.545, "structure_is_from": "the Materials Project"}, {"formula": "U4N7", "space_group": "I4cm", "share_of_atoms": 0.098, "formation_energy_eV_per_atom": -1.659, "structure_is_from": "the Materials Project"}, {"formula": "Mo5N6", "space_group": "P6_3/mcm", "share_of_atoms": 0.066, "formation_energy_eV_per_atom": -0.595, "structure_is_by_analogy": true}], "energy_above_that_mixture_meV_per_atom": 69}, "notes_on_the_results": {"notes": ["Through its 6 N, Na1 shares edges with 6 Na and 6 U, and corners with 6 Mo. Through its 6 N, Na2 shares edges with 6 Na, 4 U and 2 Mo, and corners with 6 U. Through its 6 N, U shares edges with 6 Na, 4 U and 2 Mo, and corners with 6 Na. Through its 6 N, Mo shares edges with 6 Na and 6 U, and corners with 6 Na.", "The magnetic order is undecided, since the states that were compared may fill their orbitals differently.", "In its magnetic order, a distortion strains the crystal by up to 0.8% and shifts atoms by up to 0.04 Å, which is averaged out in the structure that is given. Before that averaging, 1/3 of U has 6 N (2 at 2.23 and 4 at 2.25 Å) and 2/3 has 6 N (2 at 2.16, 2 at 2.21 and 2 at 2.23 Å)."]}, "run_times": {"relaxation_and_ground_state": ["The learned potential PET-OMat, first guess at the structure, which DFT may not use (16 atoms): 10 s on 4 vCPUs (AMD EPYC).", "r²SCAN single point, 4 runs (16 atoms): from 15 s to 46 s (both of those: 50 k-points, spin-polarised) on 4 vCPUs (Intel Xeon), summing to 2.0 min.", "r²SCAN single point, 12 runs (spin-polarised): from 4 s (16 atoms, 196 k-points, light settings) to 73 s (64 atoms, 64 k-points) on 16 vCPUs, summing to 5.3 min.", "r²SCAN relaxation, 7 runs (spin-polarised): from 66 s (16 atoms, 200 k-points, 5 steps) to 28 min (64 atoms, 60 k-points, 10 steps) on 16 vCPUs, summing to 51 min.", "r²SCAN single point with band energies, 3 runs (64 atoms, spin-polarised): from 59 s (16 k-points, bands at 10 k-points) to 2.6 min (64 k-points, bands at 13 k-points) on 16 vCPUs, summing to 4.8 min.", "r²SCAN+SOC single point with band energies (64 atoms, 16 k-points, bands at 10 k-points): 3.1 min on 16 vCPUs (Intel Xeon).", "Together these used 17 vCPU-hours."]}}